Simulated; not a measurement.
{"formula": "KCu2IBrCl", "space_group": "P2_1/m", "property": "band gap", "method": {"name": "HSE06, without phonons or spin–orbit coupling, but for the values that name the coupling", "program": "dft", "known_error": "In our tests on 80 compounds of Cu or Ag, HSE06 missed the measured gap by 0.35 eV on average, and was usually too narrow."}, "notes": ["The change that spin–orbit coupling makes to the gap is from HSE06 made self-consistent with it.", "The remaining notes are on the crystal's structure and ground state.", "r²SCAN binds monovalent Cu in halides too weakly against divalent Cu and the metal, by 0.3 to 0.5 eV for each Cu atom in our tests against measurement. So it makes the real CuCl, CuBr and CuI unstable, and halides with less Cu too stable."], "values": {"band_gap_eV": 3.41, "gap_type": "direct", "valence_top_at": "Γ", "conduction_bottom_at": "Γ", "least_direct_gap_eV": 3.41, "band_gap_with_spin_orbit_eV": 3.32, "least_direct_gap_with_spin_orbit_eV": 3.32}, "structure": {"cell": {"a": 7.273, "b": 5.25, "c": 8.65, "beta": 110.85}, "sites": [["K", "2e", 0.149, 0.25, 0.369], ["Cu", "4f", 0.3907, 0.5012, 0.8495], ["I", "2e", 0.7297, 0.25, 0.9351], ["Br", "2e", 0.6086, 0.25, 0.3943], ["Cl", "2e", 0.1066, 0.25, 0.7175]], "relaxed_in": "r²SCAN+rVV10", "starting_structure": "a calculated one from the Open Quantum Materials Database"}, "ground_state": {"method": "r²SCAN+rVV10", "program": "dft", "energy_above_hull_meV_per_atom": 8, "band_gap_eV": 2.39, "band_gap_with_spin_orbit_eV": 2.33, "magnetic_order": "none"}, "run_times": {"this_property": ["HSE06 single point with band energies (12 atoms, 36 k-points, bands at 5 k-points): 26 s on 16 vCPUs (Intel Xeon).", "HSE06 single point (12 atoms, 12 k-points): 11 s on 16 vCPUs (Intel Xeon).", "HSE06+SOC single point (12 atoms, 12 k-points): 1.7 min on 16 vCPUs (Intel Xeon).", "Together these used 38 vCPU-minutes."]}}